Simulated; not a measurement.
{"formula": "Tl3PaBr7", "space_group": "Cm", "property": "magnetic ground state among collinear orders", "method": {"name": "r²SCAN+rVV10", "program": "dft", "known_error": "On compounds of Ce, Yb and the actinides in our tests, it told rightly whether a magnet has a net moment or is an antiferromagnet in 29 of 41, and gave moments to 30 of 43 that have no magnetic order. Its competing phases and elements may have used any of our builds. Put on one zero, their energies agreed within 0.13 meV per atom in nine of ten, but about one magnetic run in fifty ended in another state."}, "notes": ["The moments are spins alone, and a site's is that within a sphere whose radius is about 0.4 of its atom's shortest bond.", "The values with spin–orbit coupling rest on a further run, with no atom moved and the spins started along c. All the others leave it out.", "Few compounds of Pa have been made, so a missing competing phase is likelier than usual.", "A partly filled 5f shell has several states in r²SCAN, and a calculation can end in one that is up to 0.1 eV per atom above the lowest, with another gap and another ranking of the magnetic orders.", "The moments on protactinium are the spins alone, without the orbital moment, which opposes the spin and is usually as large or larger. The real moments on protactinium, and their order, may be quite different, or they may vanish.", "r²SCAN puts the filled 5f levels of protactinium too high and the empty ones too low, so the real gap may be much wider than r²SCAN's, as it was by 1.5 to 2 eV in our tests of three dioxides.", "The ground state's two gaps alone don't show whether spin–orbit coupling has inverted the bands.", "With spin–orbit coupling a gap in r²SCAN+rVV10 is usually too narrow, unless the bands are inverted, so it needn't be nearer the real one than the gap without."], "caution": "Some of these results are doubtful; see the notes after them.", "values": {"magnetic_order": "ferromagnetic", "kind_of_order_is_decided_in_this_method": false, "net_moment_μB_per_formula_unit": 1.0, "magnetisation_T": 0.03, "site_moments_μB": {"Pa": 0.96}, "with_spin_orbit": {"sizes_of_spin_moments_μB": {"Pa": 0.88}, "net_spin_moment_μB_per_formula_unit": 0.93}, "without_it_on_the_same_k_points": {"sizes_of_spin_moments_μB": {"Pa": 0.96}, "net_spin_moment_μB_per_formula_unit": 1.0}, "list_of_orders": [{"order": "spins opposed in half of the Pa–Pa pairs at 7.42 Å and half at 8.63 Å", "energy_meV_per_magnetic_atom": 0.0}, {"order": "parallel spins", "energy_meV_per_magnetic_atom": 0}, {"order": "spins opposed in all of the Pa–Pa pairs at 7.42 Å and all at 8.63 Å", "energy_meV_per_magnetic_atom": 0.0}, {"order": "spins opposed in all of the Pa–Pa pairs at 7.42 Å and none at 8.63 Å", "energy_meV_per_magnetic_atom": 0.1}]}, "structure": {"cell": {"a": 11.242, "b": 9.681, "c": 8.924, "beta": 126.9}, "sites": [["Tl", "2a", 0, 0, 0], ["Tl", "4b", -0.0095, 0.2955, 0.3865], ["Pa", "2a", 0.4327, 0, 0.8311], ["Br", "2a", 0.1164, 0, 0.4635], ["Br", "2a", 0.2697, 0, -0.0255], ["Br", "2a", 0.6446, 0, 0.7596], ["Br", "4b", 0.1285, 0.3182, 0.1419], ["Br", "4b", 0.3717, 0.2708, 0.6592]], "relaxed_in": "r²SCAN+rVV10", "starting_structure": "a calculated one from the Alexandria database"}, "ground_state": {"method": "r²SCAN+rVV10", "program": "dft", "energy_above_hull_meV_per_atom": 51}, "notes_on_the_results": {"notes": ["By their coarse meshes of k-points, the list's energies can be several meV off.", "The magnetic order is undecided, since the lowest states are too close to rank with confidence. One of them has opposed spins and no net moment, and the values are for another. The spins lie 7.4 Å or more apart and hardly couple, so they would be paramagnetic at all but the lowest temperatures.", "This is the lowest state found from six collinear starts. The list's distances and energies, per Pa, are from rougher runs with fewer k-points, on the structure relaxed from parallel spins. With the full k-points, and relaxed only where that promised a gain, the best other state lies within 0.1 meV per Pa of it. The list leaves out further states, from +0.1 up."]}}